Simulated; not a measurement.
{"formula": "Ru2Rh9Pt", "space_group": "P4/mmm", "property": "relaxed structure and formation energy", "method": {"name": "r²SCAN", "program": "dft", "known_error": "On alloys and other crystals with few anions or none in our tests, it missed measured formation enthalpies by 0.05 eV per atom and volumes by 1.5% on average. Its competing phases and elements may have used any of our builds. Put on one zero, their energies agreed within 0.13 meV per atom in nine of ten, but about one magnetic run in fifty ended in another state."}, "notes": ["A learned potential took the relaxation's first steps, and DFT finished it. No distortion of lower symmetry was looked for, except any that an order of spins or orbitals brings, so the crystal may be unstable against one.", "The values with spin–orbit coupling rest on a further run, with no atom moved. All the others leave it out.", "The hull is built from a list of measured and predicted phases of these elements, in the same method. Most of those were relaxed by a learned potential and then loosely by DFT, which in a few left the potential's cell as it was.", "In our tests the cohesive energies of 22 transition metals missed by 0.4 eV per atom on average, and a compound carries its elements' errors in proportion.", "The states at the Fermi level are averaged over about 0.1 eV.", "A label such as Rh1 counts that element's sites, in the structure's order.", "The formation energy is relative to hcp Ru, fcc Rh and fcc Pt.", "Our list of phases has no other structure of this formula, so none was compared."], "values": {"formation_energy_eV_per_atom": -0.001, "energy_above_hull_meV_per_atom": 14, "cohesive_energy_eV_per_atom": 5.6, "band_gap_eV": 0.0, "states_at_fermi_level_per_eV_per_atom": 1.11, "unenhanced_sommerfeld_coefficient_mJ_per_K2_per_mol_of_atoms": 2.63, "density_g_per_cm3": 13.26, "volume_Å3_per_atom": 13.81, "magnetic_order": "none", "formation_energy_with_spin_orbit_eV_per_atom": -0.002, "band_gap_with_spin_orbit_eV": 0.0, "states_at_fermi_level_with_spin_orbit_per_eV_per_atom": 1.11, "dimensions_of_bonding": 3, "is_polar": false, "nearest_neighbours_Å": {"Ru–Rh": 2.63, "Rh–Rh": 2.67, "Rh–Pt": 2.69}, "neighbours": {"Ru": "12 Rh (4 at 2.63, 4 at 2.69 and 4 at 2.71 Å) [cuboctahedron]", "Rh1": "4 Pt at 2.69 Å and 8 Rh at 2.74 Å [cuboctahedron]", "Rh2": "8 Rh (4 at 2.67 and 4 at 2.69 Å) and 4 Ru at 2.71 Å [cuboctahedron]", "Rh3": "8 Rh at 2.67 Å and 4 Ru at 2.69 Å [cuboctahedron]", "Rh4": "2 Ru at 2.63 Å, 8 Rh (2 at 2.67, 4 at 2.69 and 2 at 2.74 Å) and 2 Pt at 2.74 Å [cuboctahedron]", "Pt": "12 Rh (4 at 2.69 and 8 at 2.74 Å) [cuboctahedron]"}, "shortest_distances_of_other_pairs_Å": {"Ru–Pt": 3.79, "Ru–Ru": 3.8, "Pt–Pt": 3.8}, "lowest_mixture_of_other_formulas": [{"formula": "RuRh8", "space_group": "I4/mmm", "share_of_atoms": 0.643, "formation_energy_eV_per_atom": -0.002, "structure_is_from": "Alexandria"}, {"formula": "RuRh2Pt", "space_group": "P4/mmm", "share_of_atoms": 0.333, "formation_energy_eV_per_atom": -0.04, "structure_is_from": "our own calculations"}, {"formula": "RuRh", "space_group": "P-3m1", "share_of_atoms": 0.024, "formation_energy_eV_per_atom": -0.008, "structure_is_from": "Alexandria"}], "energy_above_that_mixture_meV_per_atom": 14}, "structure": {"cell": {"a": 3.803, "c": 11.456}, "sites": [["Ru", "2g", 0, 0, 0.331], ["Rh", "1c", 0.5, 0.5, 0], ["Rh", "2e", 0, 0.5, 0.5], ["Rh", "2h", 0.5, 0.5, 0.336], ["Rh", "4i", 0, 0.5, 0.1718], ["Pt", "1a", 0, 0, 0]], "relaxed_in": "r²SCAN", "before_relaxation": {"source": "a calculated one from the Alexandria database", "space_group": "P4/mmm", "cell": {"a": 3.842, "c": 11.57}, "sites": [["Ru", "2g", 0, 0, 0.3312], ["Rh", "1c", 0.5, 0.5, 0], ["Rh", "2e", 0, 0.5, 0.5], ["Rh", "2h", 0.5, 0.5, 0.3361], ["Rh", "4i", 0, 0.5, 0.1715], ["Pt", "1a", 0, 0, 0]]}}, "notes_on_the_results": {"notes": ["No lower state came from starting with parallel or opposed spins."]}, "run_times": {"relaxation_and_ground_state": ["The learned potential PET-MAD, first guess at the structure, which DFT may not use (12 atoms): 7 s on 4 vCPUs (AMD EPYC).", "r²SCAN single point, 19 runs (12 atoms): from 10 s (50 k-points, spin-polarised) to 54 s (243 k-points, spin-polarised, light settings) on 4 vCPUs (Intel Xeon), summing to 7.1 min.", "r²SCAN single point, 4 runs (24 atoms, spin-polarised, light settings): from 18 s (98 k-points) to 33 s (100 k-points) on 16 vCPUs (Intel Xeon), summing to 1.7 min.", "r²SCAN relaxation, 2 runs (12 atoms, 4 steps): 10 s (486 k-points) and 11 s (256 k-points) on 16 vCPUs (Intel Xeon).", "r²SCAN single point with band energies (12 atoms, 256 k-points, bands at 126 k-points): 15 s on 16 vCPUs (Intel Xeon).", "r²SCAN single point with density of states (12 atoms, 128 k-points, 1,024-point k-mesh for the density of states): 23 s on 4 vCPUs (Intel Xeon).", "r²SCAN+SOC single point with density of states (12 atoms, 128 k-points, 1,024-point k-mesh for the density of states): 37 s on 16 vCPUs (Intel Xeon).", "Together these used 77 vCPU-minutes."]}}